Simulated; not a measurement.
{"formula": "La6P5S", "space_group": "C2/m", "property": "electric field gradients and quadrupole couplings", "method": {"name": "r²SCAN+rVV10", "program": "dft", "known_error": "In our tests on 74 crystals, 83 quadrupole couplings of various elements lay typically 10% from the measured ones, and within 25% four times in five, though small ones can be far off."}, "notes": ["The gradients are for atoms at rest. Vzz is the tensor's principal value of largest size. A coupling is the size of eQVzz/h, for the isotope's tabulated quadrupole moment Q (Stone, IAEA, INDC(NDS)-0833, 2021). A site's number counts its element's sites in the structure's order."], "caution": "Some of these results are doubtful; see the notes after them.", "values": {"sites": {"La1": {"Vzz_1e21_V_per_m2": 4.41, "asymmetry": 0.05, "Vzz_axis": "along its bonds to P and S", "isotope": "139La", "quadrupole_coupling_size_MHz": 22.0, "highest_NQR_line_MHz": 4.7}, "La2": {"Vzz_1e21_V_per_m2": 4.51, "asymmetry": 0.01, "Vzz_axis": "along its bonds to P and S", "isotope": "139La", "quadrupole_coupling_size_MHz": 22.5, "highest_NQR_line_MHz": 4.81}, "P1": {"Vzz_1e21_V_per_m2": -0.59, "asymmetry": 0.85}, "P2": {"Vzz_1e21_V_per_m2": 0.35, "asymmetry": 0.24}, "P3": {"Vzz_1e21_V_per_m2": -0.25, "asymmetry": 0.12}, "S": {"Vzz_1e21_V_per_m2": 0.03}}}, "structure": {"cell": {"a": 7.37, "b": 12.771, "c": 7.369, "beta": 109.47}, "sites": [["La", "4i", 0.248, 0, 0.752], ["La", "8j", 0.248, 0.168, 0.2483], ["P", "2a", 0, 0, 0], ["P", "4g", 0, 0.3339, 0], ["P", "4h", 0, 0.1668, 0.5], ["S", "2d", 0, 0.5, 0.5]], "relaxed_in": "r²SCAN+rVV10", "starting_structure": "a calculated one from the Alexandria database"}, "ground_state": {"method": "r²SCAN+rVV10", "program": "dft", "energy_above_hull_meV_per_atom": 0, "magnetic_order": "none"}, "notes_on_the_results": {"notes": ["At P1, P2, P3 and S, a coarser mesh of k-points may change the gradient by up to a quarter, or by 0.04 × 10²¹ V/m² where it is small.", "At S the asymmetry comes out as 0.89, and 33S's coupling and highest NQR line as 0.052 and 0.029 MHz. Only Vzz is given as a value, and it shows only that the gradient is near zero, since in a metal so small a one may be mostly the k-mesh's noise.", "Where the asymmetry is near 1, Vzz's sign and axis say little."]}, "run_times": {"this_property": ["r²SCAN+rVV10 single point with electric field gradients, 2 runs (12 atoms): 13 s (288 k-points) and 22 s (576 k-points) on 16 vCPUs (AMD EPYC)."]}}